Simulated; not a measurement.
{"formula": "CaPdP2O7", "space_group": "Imma", "property": "band gap under pressure", "method": {"name": "r²SCAN, from cells of slightly less and more volume with the shape and atoms relaxed, at 0 K", "program": "dft", "known_error": "In our tests of r²SCAN on nine mostly stiff crystals without moments, the gap's dE/d ln V was on average 1.0 eV from the measured one and its dE/dP 7 meV per GPa, though a soft crystal's error per GPa can be many times that."}, "caution": "The crystal's structure or ground state is in some doubt; see the notes after the results.", "structure": {"cell": {"a": 5.873, "b": 12.964, "c": 7.26}, "sites": [["Ca", "4a", 0, 0, 0], ["Pd", "4c", 0.25, 0.25, 0.25], ["P", "8h", 0, 0.1398, 0.5616], ["O", "4e", 0, 0.25, 0.6632], ["O", "8h", 0, 0.0574, 0.703], ["O", "16j", 0.2192, 0.1374, 0.4434]], "relaxed_in": "r²SCAN", "starting_structure": "a calculated one from the Materials Project"}, "values": {"gap_slope_with_pressure_meV_per_GPa": -27.1, "gap_slope_with_log_volume_eV": 2.05, "least_direct_gap_slope_with_log_volume_eV": 2.0, "hydrostatic_bulk_modulus_GPa": 75.6}, "ground_state": {"method": "r²SCAN", "program": "dft", "energy_above_hull_meV_per_atom": 0, "band_gap_eV": 0.76, "magnetic_order": "none"}, "notes_on_the_results": {"notes": ["With 2% less and more volume (steps of 0.02 in ln V), and the shape and atoms relaxed, the pressure changes by +1.59 and −1.43 GPa, which is a bulk modulus of 75.6 GPa. Each 1% of volume changes a by 0.58%, b by 0.26% and c by 0.16%.", "The r²SCAN gap changes by −42 meV when squeezed and by +40 meV when stretched, so dE/d ln V is 2.05 eV and dE/dP is −27.1 meV per GPa.", "The least direct gap changes by −41 meV when squeezed and by +39 meV when stretched, so its dE/d ln V is 2.00 eV and its dE/dP is −26.4 meV per GPa.", "The remaining notes are on the crystal's structure and ground state.", "The crystal's relaxation began in space group Pnma with 44 atoms in the primitive cell, and ended within 0.03 Å of the higher symmetry of space group Imma.", "In our tests on compounds of Rh, Ir, Pd, Pt or Au with oxygen or a halogen, so narrow a gap in r²SCAN was typically 45 to 65% narrower than HSE06's, which may itself be too wide."]}, "run_times": {"this_property": ["r²SCAN relaxation in a fixed cell, 6 runs (22 atoms, 135 k-points): from 10 s (1 step) to 35 s (6 steps) on 16 vCPUs (Intel Xeon), summing to 2.0 min.", "r²SCAN single point with band energies, 3 runs (22 atoms, 96 k-points): from 10 s to 19 s (both of those: bands at 39 k-points) on 16 vCPUs (Intel Xeon), summing to 40 s.", "Together these used 43 vCPU-minutes."]}}